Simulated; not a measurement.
{"formula": "La3GaTe6", "space_group": "Cmc2_1", "property": "spin–orbit splittings at the band edges", "method": {"name": "r²SCAN with spin–orbit coupling", "program": "dft", "known_error": "In our tests on 11 semiconductors with no atom heavier than tellurium, r²SCAN's split-off energies were typically 5% under the measured ones (in Carrier and Wei, arXiv:cond-mat/0403409), while its gaps are usually too narrow, and its spin splittings have had only one test against measurement (Sakano et al., arXiv:1205.3005)."}, "notes": ["The bands, and so the gap, were made self-consistent with spin–orbit coupling, with no atom moved.", "Coordinates of k are in the reciprocal axes of the conventional cell.", "The remaining notes are on the crystal's structure and ground state.", "Without spin–orbit coupling, a narrow gap in r²SCAN+rVV10 of a compound of Sb, Te, Hg or Tl can be too wide as well as too narrow.", "With spin–orbit coupling a gap in r²SCAN+rVV10 is usually too narrow, so it needn't be nearer the real one than the gap without."], "caution": "Some of these results are doubtful; see the notes after them.", "structure": {"cell": {"a": 12.512, "b": 15.355, "c": 7.444}, "sites": [["La", "4a", 0, 0.0983, 0], ["La", "8b", 0.1809, 0.4031, 0.1084], ["Ga", "4a", 0, 0.2974, 0.6476], ["Te", "4a", 0, 0.279, 0.2979], ["Te", "4a", 0, 0.4584, 0.7867], ["Te", "8b", 0.1624, 0.0364, 0.3034], ["Te", "8b", 0.1681, 0.2361, 0.8176]], "relaxed_in": "r²SCAN+rVV10", "starting_structure": "a calculated one from the Alexandria database"}, "values": {"r²SCAN_gap_without_the_coupling_eV": 1.2, "r²SCAN_gap_with_the_coupling_eV": 1.03, "valence_top_at": "Γ", "conduction_bottom_at": "near k = (0, 0, 0.33)", "valence_spin_splitting_meV": 0, "valence_spin_splitting_coefficient_α_eV_Å": "under 0.05", "conduction_spin_splitting_meV": 0}, "ground_state": {"method": "r²SCAN+rVV10", "program": "dft", "energy_above_hull_meV_per_atom": 52, "magnetic_order": "none"}, "notes_on_the_results": {"notes": ["Without the coupling, the valence edge at Γ has three levels within 246 meV. With it, the second pair of levels there lies 188 meV lower than the first, and the third 443 meV lower. The closest fit to one threefold level has a split-off energy of 305 meV. That doesn't count as a value, since without the coupling another level lies only 132 meV beyond them, and may be among those pairs.", "Without the coupling, the conduction edge isn't a threefold level that lies clear of the other bands, so it gets no split-off energy.", "Spins at the valence edge: the band's two branches lie within 1 meV of each other. Near Γ they have no splitting that is linear in k, or one with a coefficient under 0.05 eV Å. The fit gives about 0.010, which is too small to be resolved here.", "Spins at the conduction edge: the band's two branches lie within 1 meV of each other. The edge lies 0.141 Å⁻¹ from the zone-boundary point k = (0, 0, 0.5), where time reversal makes them meet, and 171 meV lower than the band there. That is more than the splitting, so the edge has been moved by something else, and no linear coefficient describes it.", "The remaining notes are on the crystal's structure and ground state.", "The ground state's band edges weren't searched for again with spin–orbit coupling, so its gap with that may be too wide."]}, "run_times": {"this_property": ["r²SCAN single point, 2 runs (20 atoms): 38 s (3×3×3 k-mesh) and 56 s (54 k-points) on 4 vCPUs (AMD EPYC).", "r²SCAN single point with band energies, 2 runs (20 atoms, 3×3×3 k-mesh): 24 s (bands at 24 k-points) and 37 s (bands at 47 k-points) on 16 vCPUs (AMD EPYC).", "r²SCAN single point with band energies (20 atoms, 3×3×3 k-mesh, bands at 7 k-points): 43 s on 4 vCPUs (AMD EPYC).", "r²SCAN+SOC single point with band energies (20 atoms, 3×3×3 k-mesh, with a search for the band edges over many further k-points): 3.9 min on 16 vCPUs (AMD EPYC).", "Together these used 88 vCPU-minutes."]}}